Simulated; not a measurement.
{"formula": "Rb2MnH6", "space_group": "Fm-3m", "property": "refractive index and optical absorption", "method": {"name": "r²SCAN by independent particles, moved to HSE06's gap, without excitons, local fields, phonons or spin–orbit coupling", "program": "dft", "known_error": "We have no test on magnets, and in our tests on 54 other crystals with direct gaps over 1.2 eV, it missed the refractive index measured below the gap by 3% on average."}, "notes": ["In a magnet one shift for all transitions is crude, and those within an ion's own shell, which colour many such crystals, are missing.", "The onsets share the error of HSE06's gap. In our tests on 44 magnetic insulators of 3d metals, HSE06 missed the measured gap, mostly an edge of absorption, by 0.7 eV on average, and was usually too wide.", "The remaining notes are on the crystal's structure and ground state.", "r²SCAN can choose the wrong magnetic order, or give one to a crystal that really has none."], "caution": "Some of these results are doubtful; see the notes after them.", "values": {"refractive_index_at_long_wavelengths": 1.68, "electronic_permittivity": 2.82, "refractive_index_at_589_nm": 1.73, "abbe_number": 20, "onset_of_direct_absorption_at_1_per_μm_eV": 4.55, "onset_above_band_gap_eV": 0.0, "onset_of_direct_absorption_at_10_per_μm_eV": 4.58, "direct_absorption_at_589_nm_per_μm": 0, "efficiency_of_an_ideal_solar_cell_0.5_μm_thick_by_direct_absorption_percent": 0.0}, "structure": {"cell": {"a": 8.518}, "sites": [["Rb", "8c", 0.25, 0.25, 0.25], ["Mn", "4a", 0, 0, 0], ["H", "24e", 0.1931, 0, 0]], "relaxed_in": "r²SCAN", "starting_structure": "a calculated one from the Alexandria database"}, "ground_state": {"method": "r²SCAN", "program": "dft", "energy_above_hull_meV_per_atom": 0, "magnetic_order": "antiferromagnetic"}, "notes_on_the_results": {"notes": ["Every transition is moved up by 0.83 eV, which makes the least direct gap 4.55 eV, as in HSE06. That is also its band gap.", "The transition across r²SCAN's least direct gap is weak: its Kane energy 2|p|²/m is 0.52 eV, as a mean over polarisations. Several states lie at each end, and the Kane energy is summed over those at one end. The first transition at that point whose mean Kane energy is 1 eV or more lies 0.20 eV higher. But absorption is strong just above that gap, so the transition across the least direct gap doesn't describe the edge.", "Up to 12 eV, the mean ε₂, smoothed by 0.1 eV, has 6 peaks, of which the lowest in energy and the most prominent are 1.9 at 4.7 eV, 5.6 at 5.6 eV, 4.4 at 6.5 eV and 2.9 at 8.2 eV.", "The order of its spins splits polarisations that the given structure makes alike, so the spread of the onsets is unsure, and the birefringence may owe something to that order.", "The remaining notes are on the crystal's structure and ground state.", "Without a U, the gap in r²SCAN of a compound with moments on an open d shell can be several times too narrow."]}, "run_times": {"this_property": ["HSE06 single point with band energies (18 atoms, 3×3×3 k-mesh, bands at 6 k-points, spin-polarised): 11 s on 16 vCPUs (AMD EPYC).", "r²SCAN single point with independent-particle optics (18 atoms, 108 k-points, 112 bands, k·p interpolation between the k-points, spin-polarised): 2.0 min on 4 vCPUs (Intel Xeon).", "r²SCAN single point with independent-particle optics (18 atoms, 108 k-points, 1 k-point for the optics, 45 empty bands, spin-polarised): 46 s on 4 vCPUs (Intel Xeon).", "Together these used 14 vCPU-minutes."]}}